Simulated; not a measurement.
{"material": "amorphous Ge₁₄As₈Se₇₈", "nominal_atomic_percent": {"As": 8.0, "Ge": 14.0, "Se": 78.0}, "how_its_cells_were_made": "A learned potential (a NEP) cooled 6 melts of about 100 atoms (starting temperature 1200 K) at 0.7 K/ps, under 0.3 GPa, and another, PET-MAD, annealed them. VASP, in r²SCAN+rVV10 without spin, then relaxed each glass's atoms and volume at 0 K. The melts were cooled under a load, which was chosen to bring six trial glasses near their measured densities. So fast a quench leaves more disorder than a real glass has, and the composition may really crystallise or unmix.", "cell": "Number 6 of 6. One cell's values scatter about the glass's.", "atoms_in_the_cell": {"As": 8, "Ge": 14, "Se": 78}, "structure": {"method": "A learned potential's quench, last relaxed in r²SCAN+rVV10 by our DFT code.", "cubic_cell_side_angstrom": 14.46, "positions_angstrom": {"As": [[0.31, 13.4, 2.83], [3.85, 8.61, 0.85], [9.58, 4.0, 12.69], [0.16, 10.97, 9.98], [4.65, 5.24, 5.54], [2.63, 5.69, 10.74], [11.95, 4.6, 9.3], [12.13, 9.73, 14.25]], "Ge": [[7.44, 13.2, 5.08], [1.93, 11.57, 5.89], [4.88, 2.82, 14.37], [1.36, 8.63, 7.78], [4.98, 3.71, 2.79], [7.73, 13.21, 14.17], [0.22, 5.25, 8.1], [8.78, 9.73, 14.1], [13.17, 2.19, 2.7], [0.76, 8.24, 0.29], [1.71, 13.01, 12.19], [9.69, 11.99, 11.36], [5.63, 5.43, 9.44], [8.48, 11.53, 7.99]], "Se": [[4.3, 13.79, 9.88], [11.49, 12.53, 9.88], [9.18, 1.6, 8.48], [13.93, 9.89, 1.41], [2.65, 5.23, 13.13], [9.08, 9.22, 8.37], [11.46, 6.92, 3.9], [6.48, 11.86, 6.77], [9.04, 2.68, 1.58], [7.17, 1.1, 5.39], [7.04, 2.42, 8.95], [7.43, 7.77, 11.29], [5.55, 8.89, 10.46], [5.37, 4.96, 0.82], [11.79, 7.34, 0.13], [10.45, 4.3, 0.44], [7.74, 12.43, 10.09], [6.35, 8.47, 5.22], [6.43, 12.66, 3.0], [11.92, 2.96, 7.49], [12.34, 10.35, 9.57], [14.02, 9.23, 6.33], [11.51, 1.4, 4.18], [9.71, 5.39, 9.64], [13.69, 4.53, 2.6], [13.11, 5.37, 4.72], [3.19, 10.68, 2.01], [3.6, 12.74, 4.6], [9.87, 9.7, 11.95], [6.67, 2.1, 12.93], [3.04, 4.18, 4.08], [12.81, 13.5, 1.33], [2.14, 13.82, 14.41], [3.87, 3.89, 9.72], [2.7, 2.9, 13.36], [10.43, 8.91, 6.48], [2.1, 6.4, 7.25], [6.03, 14.3, 12.89], [9.75, 0.98, 10.68], [3.56, 11.93, 11.14], [11.23, 2.51, 11.7], [10.42, 6.09, 11.79], [13.79, 6.85, 13.45], [13.26, 12.99, 4.7], [6.38, 5.67, 11.66], [3.46, 0.57, 5.21], [12.69, 6.47, 7.89], [2.17, 7.27, 1.94], [10.36, 10.43, 1.27], [0.85, 1.23, 3.12], [3.92, 12.44, 0.62], [7.12, 4.52, 7.85], [9.64, 6.92, 5.33], [0.48, 4.72, 10.43], [5.25, 7.61, 8.5], [0.71, 8.62, 10.06], [6.81, 11.03, 14.03], [3.03, 10.31, 7.6], [0.98, 9.85, 4.56], [7.83, 7.57, 0.08], [14.28, 3.12, 7.04], [6.58, 4.34, 4.4], [5.2, 1.01, 6.69], [2.29, 14.4, 8.9], [2.55, 8.86, 13.28], [10.31, 12.72, 7.0], [1.08, 0.46, 10.87], [4.34, 7.46, 4.57], [12.68, 1.25, 0.56], [8.52, 7.33, 2.31], [9.9, 13.42, 13.25], [9.89, 3.08, 3.7], [0.24, 13.15, 6.56], [9.67, 12.56, 4.72], [7.31, 9.18, 3.23], [4.87, 1.52, 1.91], [8.22, 13.86, 1.94], [14.46, 11.37, 12.34]]}}, "density": {"method": "The volume that VASP's r²SCAN+rVV10 gave after the learned potential's quench.", "known_error": "It was about 4% under the measured density in 32 chalcogenide glasses and films.", "g_per_cm3": 4.27}, "thermal_conductivity": {"method": "Calculated by the harmonic theory of Allen and Feldman, in r²SCAN+rVV10 without spin, by our plane-wave PAW DFT code. That relaxed the cell's atoms again at its volume, to 0.003 eV/Å, and found its force constants by perturbation theory, at 300 eV and Γ. They were interpolated to 4×4×4 wavevectors, with the long-ranged forces of the Born charges. A mode's diffusivity sums its couplings to the others by the heat flux, and we gave that sum's delta function a Gaussian's standard deviation of 0.38 meV, which is four spacings of the lower half of the modes. The modes have Bose–Einstein statistics, and the structure is frozen at every temperature. Anharmonicity, the long free paths of sound waves, any electrons' heat and a film's interfaces are left out.", "known_error": "It usually reads low, and it failed its check on changes. For about 35 chalcogenide glasses and films at room temperature, it gave a median of about 0.75 of the measured value, and 0.6 to 1.15 for eight in ten. Most bulk selenides read about 0.7, as did Ge₂Sb₂Te₅, the best-measured film, while one laboratory's films and two Te-rich glasses mostly read high. It followed the changes among bulk Ge–Ga–Se glasses, but among like tellurides it did worse than assuming none. Other temperatures are unchecked, and many such glasses soften or crystallise below 600 K.", "at_300_k_w_per_m_k": 0.123, "along_x_y_and_z_at_300_k_w_per_m_k": [0.114, 0.11, 0.146], "by_temperature_w_per_m_k": {"100 K": 0.112, "150 K": 0.118, "200 K": 0.121, "250 K": 0.123, "300 K": 0.123, "400 K": 0.124, "500 K": 0.125, "600 K": 0.125}}, "dielectric_response": {"method": "Perturbation theory in r²SCAN+rVV10 by our DFT code, on one shifted k-point, with the ions' part from the harmonic modes at Γ. One soft mode can dominate that part in a cell.", "known_error": "These weren't checked against measurements, and defect levels in a quenched cell's gap can inflate them. In 99 chalcogenide cells the electronic constant was a median 6% above that of a method in VASP, and the static one 9%.", "electronic_dielectric_constant": 6.82, "static_dielectric_constant": 8.51, "mean_born_charges_e": {"As": 1.64, "Ge": 2.31, "Se": -0.58}}, "run_times": ["r²SCAN+rVV10 relaxation, perturbation theory with a field and Allen–Feldman sums in our DFT code (100 atoms): 1,086 s on 16 vCPUs (AMD EPYC)."]}